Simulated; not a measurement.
{"formula": "CuNi5S8", "space_group": "F-43m", "property": "magnetic ordering temperature, exchange couplings and magnons", "method": {"name": "r²SCAN linear response, with a classical Monte Carlo", "program": "The DFT code and UppASD 6.0.2"}, "notes": ["The spins are turned slightly, with all the electrons free to relax, and the energy is mapped on E = −Σ J e·e over pairs of unit vectors, so a positive J favours parallel spins.", "The Curie–Weiss temperature is much rougher than an ordering temperature, and can have the wrong sign where couplings compete.", "A coupling's neighbours are the number of such pairs that an atom of its first site has, on average.", "An element's sites are numbered as they come in the structure.", "The remaining notes are on the crystal's structure and ground state.", "Without a U, r²SCAN can turn an insulating sulfide or selenide with moments into a metal, as r²SCAN did GaV₄S₈ in our tests, though most such metals had no gap in HSE06 either.", "r²SCAN can give a metal moments that are too large, or that the real one lacks, and can choose the wrong order."], "caution": "Some of these results are doubtful; see the notes after them.", "values": {"curie_temperature_K": 270, "mean_field_temperature_K": 342, "curie_weiss_temperature_K": -198, "model_keeps_the_order": true, "magnon_bandwidth_meV": 406, "spin_wave_stiffness_meV_Å2": 2810, "exchange_stiffness_pJ_per_m": 5.9, "mean_spins_with_what_they_induce_μB": {"Ni1": 0.79, "Ni2": 0.48}, "chief_couplings": [{"pair": "Ni2–Ni2", "distance_Å": 3.35, "neighbours": 3, "spins": "parallel", "J_meV": 1.7}, {"pair": "Ni2–Ni2", "distance_Å": 3.35, "neighbours": 3, "spins": "parallel", "J_meV": 1.2}, {"pair": "Ni2–Ni2", "distance_Å": 5.81, "neighbours": 12, "spins": "parallel", "J_meV": -0.7}, {"pair": "Ni2–Ni2", "distance_Å": 6.71, "neighbours": 6, "spins": "parallel", "J_meV": 3.8}, {"pair": "Ni2–Ni2", "distance_Å": 6.71, "neighbours": 6, "spins": "parallel", "J_meV": 1.1}, {"pair": "Ni2–Ni2", "distance_Å": 7.5, "neighbours": 6, "spins": "parallel", "J_meV": 1.1}, {"pair": "Ni2–Ni2", "distance_Å": 7.5, "neighbours": 6, "spins": "parallel", "J_meV": 0.5}, {"pair": "Ni1–Ni2", "distance_Å": 3.93, "neighbours": 12, "spins": "opposed", "J_meV": -13.1}, {"pair": "Ni1–Ni1", "distance_Å": 6.71, "neighbours": 12, "spins": "parallel", "J_meV": -2.3}, {"pair": "Ni1–Ni1", "distance_Å": 9.49, "neighbours": 6, "spins": "parallel", "J_meV": 1.3}]}, "structure": {"cell": {"a": 9.487}, "sites": [["Cu", "4a", 0, 0, 0], ["Ni", "4c", 0.25, 0.25, 0.25], ["Ni", "16e", 0.6249, 0.6249, 0.6249], ["S", "16e", 0.3836, 0.3836, 0.3836], ["S", "16e", 0.8644, 0.8644, 0.8644]], "relaxed_in": "r²SCAN", "starting_structure": "a calculated one from the Alexandria database"}, "ground_state": {"method": "r²SCAN", "program": "dft", "energy_above_hull_meV_per_atom": 4, "magnetic_order": "ferrimagnetic"}, "notes_on_the_results": {"notes": ["In this calculation it is a metal.", "All of one atom's couplings add up to: Ni1 +120, Ni2 +78.2 meV. In such a sum each counts as positive where it favours this order. The model fades them out between 12 and 24 Å, and each sum is of the faded ones, though the chief couplings are given whole. In the model, parallel spins lie 56 meV per spin above this order, with the structure held.", "In the model this order is stable against every small turn, so no spiral, canting or other order lies lower.", "Moments this small change their size as they turn, which the model leaves out, so the temperatures may be wrong by a factor of two or more. In a ferrimagnet the Curie–Weiss temperature describes only the susceptibility far above the transition, and says little about the transition itself.", "The magnons are from linear spin-wave theory without anisotropy. The higher magnons would be broadened by the electrons' spin flips. The model holds these small moments at a fixed size, so its magnons may be far off.", "The response is on a k-mesh of 432 points, with a smearing of 0.1 eV.", "A metal's distant couplings converge slowly. In our test on 142 metals of up to 16 atoms, by the force theorem, a k-mesh 1.5 times as fine, with the couplings faded out by 36 Å, changed the mean-field temperature by a median 1%. It changed those stiffnesses and magnon speeds that we would give as values by a median 3%, and one in ten by over 14%, and it reversed the order's stability against small turns in 9 of the metals."]}, "run_times": {"this_property": ["r²SCAN single point (14 atoms, 4×4×4 k-mesh, spin-polarised, light settings): 10 s on 4 vCPUs (AMD EPYC).", "r²SCAN single point with exchange couplings (14 atoms, 432 k-points, spin-polarised): 13 min on 8 vCPUs (Intel Xeon).", "UppASD, classical Heisenberg Monte Carlo temperature scan with the model's ground state and spin waves (5 spins and 3,344 couplings per cell, supercells of some thousands of spins): 3.9 min on 4 vCPUs (AMD EPYC).", "Together these used 2.0 vCPU-hours."]}}